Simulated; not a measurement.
{"formula": "Na3PaF8", "space_group": "I4/mmm", "property": "orbital make-up of the electronic states", "method": {"name": "r²SCAN, with Löwdin's projections of the states", "program": "our DFT code", "known_error": "In our tests on 61 crystals, our DFT code and VASP agreed within 0.05 eV on a centre and 1 point on a share nine times in ten, but another choice of orbitals often changes a share by 10 to 60% of itself, and typically moves a centre by 0.1 eV, or by 0.3 for an early metal's d and 0.7 for a metal's p."}, "notes": ["Our DFT code projects the states on free atoms' orbitals, made orthogonal by Löwdin's method, and our own script averages over energy, so counts and shares are approximate.", "A shell's centre is the mean energy of the middle 80% of its filled states, over all its element's atoms, and its marks are the means around their 10% and 90% points. Its count includes its share of the bonds, so a formally empty shell has one too.", "What a shell has below the lowest energy that is counted, as in the 2s bands of N, O and F, is left out, so its count can be short.", "Energies are from the valence-band top, and states are counted down to −12 eV. A shell may have gaps between its marks, so its centre is a mean and needn't be a level. Weight in a distant band can pull a mark far out, and the centre too.", "In reality the 5f states of Pa are much changed by spin–orbit coupling and by correlation, which are left out, so their figures are only a rough guide.", "The shares of the highest filled and the lowest empty state are means over any states that are degenerate with them. Those within 0.3 eV can differ, since a flatter band nearby can outweigh that state.", "The rest of the states lies in shells that aren't named, such as most elements' outer s, or in no orbital, as between the atoms. Most metals' empty p shells aren't projected on, so their neighbours' counts and shares take in part of that weight.", "The d shell of Pa is wide enough to take in part of the neighbours' states, so its weight in the filled states can be too high.", "The remaining notes are on the crystal's structure and ground state.", "Few compounds of Pa have been made, so a missing competing phase is likelier than usual.", "Where empty 5f levels set the gap, that in r²SCAN can be far narrower than a hybrid functional's, and we haven't tested it against measurement.", "With spin–orbit coupling a gap in r²SCAN is usually too narrow, so it needn't be nearer the real one than the gap without."], "values": {"filled_shells": {"Pa 6d": {"electrons_per_atom": 1.3, "centre_eV": -2.75, "lower_mark_eV": -3.0, "upper_mark_eV": -2.3}, "Pa 5f": {"electrons_per_atom": 1.3, "centre_eV": -1.62, "lower_mark_eV": -2.3, "upper_mark_eV": -0.6}, "F 2p": {"electrons_per_atom": 5.5, "centre_eV": -1.43, "lower_mark_eV": -2.8, "upper_mark_eV": -0.3}}, "shares_within_0.3_eV_of_the_valence_band_top_percent": {"F 2p": 99}, "shares_within_0.3_eV_of_the_conduction_band_bottom_percent": {"Pa 5f": 90, "F 2p": 8, "the rest": 2}, "shares_of_the_highest_filled_state_percent": {"F 2p": 100}, "shares_of_the_lowest_empty_state_percent": {"Pa 5f": 91, "F 2p": 6, "the rest": 3}}, "structure": {"cell": {"a": 5.423, "c": 10.817}, "sites": [["Na", "2a", 0, 0, 0], ["Na", "4d", 0, 0.5, 0.25], ["Pa", "2b", 0, 0, 0.5], ["F", "16m", 0.2351, 0.2351, 0.3822]], "relaxed_in": "r²SCAN", "starting_structure": "a measured one from the Crystallography Open Database"}, "ground_state": {"method": "r²SCAN", "program": "our DFT code", "energy_above_hull_meV_per_atom": 0, "magnetic_order": "none"}, "run_times": {"this_property": ["Our DFT code, r²SCAN single point with density of states (12 atoms, 5×5×5 k-mesh, 12×12×12 k-mesh for the density of states): 9 s on 16 vCPUs (AMD EPYC)."]}}